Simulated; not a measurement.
{"formula": "EuZn2Sn2", "space_group": "P2_1/m", "property": "plasma frequency and Fermi velocity", "method": {"name": "r²SCAN", "program": "The DFT code and BoltzTraP2 26.3.1", "known_error": "In our tests on 28 metals, its plasma frequencies missed the measured ones by 13% in the median and were mostly too high, most of all in the magnets Fe and FeSn, at 1.7 and 2.6 times the measured."}, "notes": ["BoltzTraP2 interpolated the bands from 6909 irreducible k-points. The sums over the Fermi surface are at 300 K, without spin–orbit coupling. The plasma frequency is Drude's, unscreened. All electrons are taken to have one mean free path λ, which isn't calculated. Correlations that make electrons heavier are left out.", "These are the figures of the magnetic order that is given, and can change much with that order.", "The remaining notes are on the crystal's structure and ground state.", "r²SCAN puts Eu's filled 4f levels too high, which narrows the gap of a compound of divalent Eu or closes it, and its volume can be 5% too small.", "r²SCAN can choose the wrong magnetic order in a metal."], "caution": "The crystal's structure or ground state is in some doubt; see the notes after the results.", "values": {"plasma_frequency_eV": 3.49, "rms_fermi_velocity_1e5_m_per_s": 7.82, "resistivity_times_mean_free_path_1e-16_ohm_m2": 35.3, "lowest_plasma_frequency_eV": 1.2, "highest_plasma_frequency_eV": 4.64, "resistivity_times_mean_free_path_along_best_axis_1e-16_ohm_m2": 22.3, "resistivity_times_mean_free_path_along_worst_axis_1e-16_ohm_m2": 189}, "structure": {"cell": {"a": 4.664, "b": 4.506, "c": 11.212, "beta": 90.95}, "sites": [["Eu", "2e", 0.2264, 0.25, 0.2474], ["Zn", "2e", 0.2501, 0.25, 0.6386], ["Zn", "2e", 0.7987, 0.25, 0.9978], ["Sn", "2e", 0.2976, 0.25, 0.8694], ["Sn", "2e", 0.7471, 0.25, 0.5032]], "relaxed_in": "r²SCAN", "starting_structure": "a calculated one from the Materials Project"}, "ground_state": {"method": "r²SCAN", "program": "dft", "energy_above_hull_meV_per_atom": 11, "magnetic_order": "antiferromagnetic", "kind_of_order_is_decided_in_this_method": false}, "notes_on_the_results": {"notes": ["The plasma frequency is 4.64 eV along a, 3.68 along b and 1.20 along c, with a root mean square of 3.49. On their own k-mesh, these sums have 0.18 states per eV and atom at the Fermi level.", "The resistivity times λ is 22.3 × 10⁻¹⁶ Ω m² along a, 28.7 along b and 189 normal to the ab plane, with a harmonic mean of 35.3.", "The remaining notes are on the crystal's structure and ground state.", "The magnetic order is undecided, since the lowest states are too close to rank with confidence."]}, "run_times": {"this_property": ["r²SCAN single point with band energies, 27 runs (20 atoms, 216 k-points, spin-polarised): from 55 s (bands at 54 k-points) to 3.4 min (bands at 576 k-points) on 16 vCPUs (AMD EPYC), summing to 74 min.", "BoltzTraP2, band interpolation and Boltzmann transport, 5 runs (20 atoms): from 14 s (32 bands, 54 irreducible k-points) to 55 s (34 bands, 2,445 irreducible k-points) on 4 vCPUs (Intel Xeon), summing to 2.5 min.", "BoltzTraP2, band interpolation and Boltzmann transport (20 atoms, 34 bands, 6,909 irreducible k-points): 2.5 min on 32 vCPUs (Intel Xeon).", "Together these used 21 vCPU-hours."]}}